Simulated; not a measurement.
{"formula": "Y2RhCu", "space_group": "P4/mmm", "property": "electric field gradients and quadrupole couplings", "method": {"name": "r²SCAN", "program": "dft", "known_error": "In our tests on 74 crystals, 83 quadrupole couplings of various elements lay typically 10% from the measured ones, and within 25% four times in five, though small ones can be far off."}, "notes": ["The gradients are for atoms at rest. Vzz is the tensor's principal value of largest size. A coupling is the size of eQVzz/h, for the isotope's tabulated quadrupole moment Q (Stone, IAEA, INDC(NDS)-0833, 2021)."], "caution": "Some of these results are doubtful; see the notes after them.", "values": {"sites": {"Y": {"Vzz_1e21_V_per_m2": 2.87, "asymmetry": 0.78}, "Rh": {"Vzz_1e21_V_per_m2": -0.72, "asymmetry": 0.0}, "Cu": {"Vzz_1e21_V_per_m2": -0.47, "asymmetry": 0.0, "Vzz_axis": "along c", "isotope": "63Cu", "quadrupole_coupling_size_MHz": 2.5, "highest_NQR_line_MHz": 1.25}}}, "structure": {"cell": {"a": 4.85, "c": 3.455}, "sites": [["Y", "2e", 0, 0.5, 0.5], ["Rh", "1a", 0, 0, 0], ["Cu", "1c", 0.5, 0.5, 0]], "relaxed_in": "r²SCAN", "starting_structure": "a calculated one from the Open Quantum Materials Database"}, "ground_state": {"method": "r²SCAN", "program": "dft", "energy_above_hull_meV_per_atom": 40, "magnetic_order": "none"}, "notes_on_the_results": {"notes": ["By Löwdin's projections, Cu's d orbitals hold 9.71 electrons, and dxy + dx²−y² − (dxz + dyz)/2 − dz² is 0.00, with z along the axis of Vzz. These counts move charge from anions to cations, so they compare only between sites with like neighbours, and to about 0.03 electron. A positive imbalance makes Vzz more positive, but uneven p orbitals, which aren't counted, often outweigh it.", "At Y and Rh, a coarser mesh of k-points may change the gradient by up to a quarter, or by 0.04 × 10²¹ V/m² where it is small.", "The remaining notes are on the crystal's structure and ground state.", "The crystal lies 40 meV per atom above another structure of this formula, one from OQMD in space group P2_1/m."]}, "run_times": {"this_property": ["r²SCAN single point with electric field gradients (4 atoms, 12,544 k-points): 23 s on 16 vCPUs (Intel Xeon).", "r²SCAN single point with electric field gradients (4 atoms, 4,608 k-points): 41 s on 4 vCPUs (Intel Xeon).", "r²SCAN single point (4 atoms, 2,560 k-points): 29 s on 4 vCPUs (Intel Xeon).", "Together these used 11 vCPU-minutes."]}}